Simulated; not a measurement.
{"formula": "HfTiC", "space_group": "Pmmn", "property": "plasma frequency and Fermi velocity", "method": {"name": "r²SCAN", "program": "The DFT code and BoltzTraP2 26.3.1", "known_error": "In our tests on 28 metals, its plasma frequencies missed the measured ones by 13% in the median and were mostly too high, most of all in the magnets Fe and FeSn, at 1.7 and 2.6 times the measured."}, "notes": ["BoltzTraP2 interpolated the bands from 384 irreducible k-points. The sums over the Fermi surface are at 300 K, without spin–orbit coupling. The plasma frequency is Drude's, unscreened. All electrons are taken to have one mean free path λ, which isn't calculated. Correlations that make electrons heavier are left out."], "values": {"plasma_frequency_eV": 3.42, "rms_fermi_velocity_1e5_m_per_s": 3.44, "resistivity_times_mean_free_path_1e-16_ohm_m2": 16.1, "lowest_plasma_frequency_eV": 2.49, "highest_plasma_frequency_eV": 4.02, "resistivity_times_mean_free_path_along_best_axis_1e-16_ohm_m2": 12.4, "resistivity_times_mean_free_path_along_worst_axis_1e-16_ohm_m2": 33.4}, "structure": {"origin_choice": 2, "cell": {"a": 3.205, "b": 4.26, "c": 6.516}, "sites": [["Hf", "2a", 0.25, 0.25, 0.1402], ["Ti", "2a", 0.25, 0.25, 0.5975], ["C", "2b", 0.25, 0.75, 0.6239]], "relaxed_in": "r²SCAN", "starting_structure": "a calculated one from the Alexandria database"}, "ground_state": {"method": "r²SCAN", "program": "dft", "energy_above_hull_meV_per_atom": 63, "magnetic_order": "none"}, "notes_on_the_results": {"notes": ["The plasma frequency is 4.02 eV along a, 3.55 along b and 2.49 along c, with a root mean square of 3.42. On their own k-mesh, these sums have 0.56 states per eV and atom at the Fermi level.", "The resistivity times λ is 12.4 × 10⁻¹⁶ Ω m² along a, 13.2 along b and 33.4 along c, with a harmonic mean of 16.1."]}, "run_times": {"this_property": ["r²SCAN single point with band energies, 2 runs (6 atoms, 500 k-points): 18 s (bands at 150 k-points) and 26 s (bands at 320 k-points) on 4 vCPUs (AMD EPYC).", "r²SCAN single point with band energies (6 atoms, 500 k-points, bands at 384 k-points): 9 s on 16 vCPUs (AMD EPYC).", "BoltzTraP2, band interpolation and Boltzmann transport, 2 runs (6 atoms, 4 bands): 4 s (150 irreducible k-points) and 4 s (384 irreducible k-points) on 4 vCPUs (AMD EPYC).", "Together these used 5.9 vCPU-minutes."]}}